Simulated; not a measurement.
{"conductor": "OsAl (CsCl type)", "fault": "Os-rich antiphase boundary on (2 1 0), with the vector 1/2[1 -1 1]", "series": ["Planar faults in OsAl (CsCl type)", "The transition-metal-rich antiphase boundary on (2 1 0), with the vector 1/2[1 -1 1], in CsCl type conductors"], "method_of_the_energies": "Plane-wave PAW DFT in our DFT code, at 0 K, without vibrations or spin–orbit coupling. The periodic cell has 54 atoms, and two faults about 18 Å apart, which an inversion makes alike. r²SCAN relaxed its atoms (to 0.015 eV/Å, on a coarser mesh, and without the program's test for saddles) and its third vector. The energies are single points on a mesh of 608 k-points in the whole zone, in 2 layers along the normal, with a Gaussian smearing of 0.15 eV extrapolated to none, and with the search for lower electronic states on. Those in PBEsol and RPBE are on r²SCAN's structures, scaled evenly to each method's own bulk volume. The plane waves fade out smoothly around 540 eV in r²SCAN, 450 eV in PBEsol and 450 eV in RPBE. The fault's energy is the excess over the perfect crystal, on the same k-points in the plane, so that much of their error cancels. This fault is off the crystal's composition, so its energy depends on the chemical potential of Al. It's given at that of elemental Al, the highest possible, at which the compound needn't be stable. It falls by 0.80 J/m² for each eV by which that potential is lower.", "method_of_the_resistance": "Landauer transmission at zero bias between two semi-infinite perfect crystals, from plane-wave PAW DFT in our DFT code, in r²SCAN, PBEsol, LAK (the meta-GGA of Lebeda, Aschebrock and Kümmel) and PBEsol+SOC (with spin–orbit coupling), all on one structure. The junction's potential comes from a slab of 72 atoms, with about 15 Å or more of each crystal, k-points that span 38 Å or more, a Gaussian smearing of 0.1 eV and no search for lower electronic states. The program then solved that slab again with Fermi–Dirac occupations at 300 K, on k-points that it chose for an error of 2% in the resistance (272 inequivalent ones in r²SCAN, where the table of runs counts the first run's). Each crystal's potential comes from a bulk run of its own. The plane waves fade out smoothly around 540 eV in r²SCAN, 330 eV in PBEsol, 570 eV in LAK and 330 eV in PBEsol+SOC. The conductance per area, G, is averaged over the electrons' energies at 300 K, with the atoms at rest, and is summed over 469 inequivalent k-points in r²SCAN, which the program refined. With G₁ and G₂ the perfect crystals' ballistic conductances, the specific resistance is 1/G − (1/G₁ + 1/G₂)/2, a formula that takes the arriving electrons' directions to be randomised. 1 fΩ m² is 10⁻¹⁵ Ω m². The junction is one fault of the periodic cell, cut midway to the next on each side, and not relaxed again.", "structure_found_by": "The crystal above a plane was moved by the vector, which has a part along the normal, so that atomic layers are missing or doubled there. The plane's place was chosen to leave it Os-rich. r²SCAN relaxed that from a shaken start, in its smallest repeat. So it's the sharp fault, with no search for a wider or rebuilt one.", "tests": "For four faults in Cu, Ru and NiAl, a cell about 1.5 times as long, on finer meshes, changed the energy by under 1% and the resistance by under 3%. On 15 ordered grain boundaries in 11 conductors, 25 Å of each crystal in the slab changed the resistance by at most 0.5%. As a second code, SIESTA with TBtrans repeated 21 of our smaller general boundaries and faults in PBEsol, on the same structures and by the same formula. Of those, 9 had guests, and all were drawn at random. Our DFT code's whole resistance differed from SIESTA's by a median 0.9%, and by at most 19%.", "lab_check": "We found no usable measurement of the resistance of a boundary or fault in such a compound. On elemental metals' clean boundaries this method missed its lab check, as in earlier studies, since real polycrystals resisted up to several times as much. These energies haven't been compared with measurements.", "geometry": {"r²SCAN_lattice_constants_A": [2.998, 2.998, 2.998], "further_slide_as_it_relaxed_A": 0.0, "Al_atoms_beyond_the_formula's_per_nm2": -5.0}, "doubts": ["Some of these results are doubtful; see the notes after them."], "energy_at_the_chemical_potential_of_elemental_Al_J_m2": {"r²SCAN": 1.145, "PBEsol": 1.046, "RPBE": 1.003}, "resistance": {"r²SCAN": {"specific_resistance_fOhm_m2": 1.86, "conductance_per_fOhm_m2": 0.3833, "perfect_crystal's_ballistic_conductance_per_fOhm_m2": 1.33, "percent_of_channels_reflected": 71.2, "program's_estimate_of_the_k_sum's_error_in_the_conductance_percent": 1.3}, "PBEsol": {"specific_resistance_fOhm_m2": 1.79, "conductance_per_fOhm_m2": 0.3956, "perfect_crystal's_ballistic_conductance_per_fOhm_m2": 1.35, "percent_of_channels_reflected": 70.6, "program's_estimate_of_the_k_sum's_error_in_the_conductance_percent": 1.4}, "LAK": {"specific_resistance_fOhm_m2": 1.91, "conductance_per_fOhm_m2": 0.3748, "perfect_crystal's_ballistic_conductance_per_fOhm_m2": 1.32, "percent_of_channels_reflected": 71.6, "program's_estimate_of_the_k_sum's_error_in_the_conductance_percent": 1.2}, "PBEsol+SOC": {"specific_resistance_fOhm_m2": 1.93, "conductance_per_fOhm_m2": 0.3648, "perfect_crystal's_ballistic_conductance_per_fOhm_m2": 1.24, "percent_of_channels_reflected": 70.5, "program's_estimate_of_the_k_sum's_error_in_the_conductance_percent": 1.4}}, "its_range_across_methods_as_percent_of_their_mean": 7.9, "resistivity_that_one_such_fault_across_a_line_every_10_nm_would_add_uOhm_cm": {"r²SCAN": 18.6, "PBEsol": 17.9, "LAK": 19.1, "PBEsol+SOC": 19.3}, "copper_by_the_same_methods": {"of": "the mean of six asymmetric high-angle grain boundaries", "specific_resistance_fOhm_m2": {"r²SCAN": 0.185, "PBEsol": 0.184, "LAK": 0.19}, "this_one's_over_that": {"r²SCAN": 10, "PBEsol": 9.7, "LAK": 10}}, "the_fault": {"about": "In r²SCAN, against the perfect crystal with as many atoms, so that the excess volume and the changes in pairs include the change of composition. An atom is disturbed if its dozen or so nearest neighbours lie, as a root mean square, over 0.26 Å from their places on either side, where one of the wrong element counts as missing.", "repeat's_area_A2": 20.1, "excess_volume_A3_per_A2": 0.19, "disturbed_atoms_per_nm2": 39.8, "thickness_of_their_layer_A": 5.1, "change_in_pairs_within_2.8_A_per_nm2": {"Al–Al": 0.0, "Al–Os": -39.8, "Os–Os": 29.9}, "shortest_distances_A": {"Al–Al": {"here": 2.84, "in_the_bulk": 3.0}, "Al–Os": {"here": 2.54, "in_the_bulk": 2.6}, "Os–Os": {"here": 2.62, "in_the_bulk": 3.0}}, "roomiest_hole's_distance_to_its_atoms_A": {"here": 1.75, "in_the_bulk": 1.68}}, "structure": {"repeat_in_the_plane_A": [[2.9976, 0.0, 0.0], [0.0, 6.7028, 0.0]], "lower_crystal": {"fills_the_heights_below_A": -0.335, "vectors_A": [[-2.9976, 0.0, 0.0], [0.0, -6.7028, 0.0], [0.0, 2.6811, 1.3406]], "atoms_A": [["Al", 0.0, 0.0, 0.0], ["Os", -1.499, 0.67, 2.011]]}, "atoms_between_A": [["Al", 0.0, 0.0, 0.0], ["Os", 1.499, 4.686, 0.663], ["Al", 0.0, 2.678, 1.351], ["Os", 1.499, 0.663, 2.013], ["Al", 0.0, 5.353, 2.676], ["Os", 1.499, 3.344, 3.359], ["Al", 0.0, 1.34, 4.031], ["Os", 1.499, 6.019, 4.677], ["Al", 0.0, 4.033, 5.367], ["Os", 1.499, 2.04, 6.051], ["Al", 0.001, 0.026, 6.607], ["Os", 1.5, 4.778, 7.49], ["Al", 0.001, 2.739, 7.977], ["Os", 1.499, 0.664, 8.712], ["Os", 0.001, 5.406, 9.579], ["Al", 1.499, 3.332, 10.316], ["Os", 0.0, 1.293, 10.801], ["Al", 1.499, 6.046, 11.684], ["Os", 0.0, 4.032, 12.242], ["Al", 1.499, 2.038, 12.924], ["Os", 0.0, 0.053, 13.614], ["Al", 1.499, 4.732, 14.261], ["Os", 0.0, 2.728, 14.933], ["Al", 1.499, 0.719, 15.615], ["Os", 0.001, 5.409, 16.279], ["Al", 1.499, 3.395, 16.941], ["Os", 0.001, 1.387, 17.629], ["Al", 1.5, 6.073, 18.291]], "upper_crystal": {"fills_the_heights_above_A": 18.627, "vectors_A": [[-2.9976, 0.0, 0.0], [0.0, -6.7028, 0.0], [0.0, 2.6811, 1.3406]], "atoms_A": [["Al", 1.5, -0.63, 18.291], ["Os", 0.001, 0.041, 20.302]]}}, "notes_on_the_results": {"doubts": ["In PBEsol+SOC: the program didn't reach its target for the k-points."]}, "run_times": ["r²SCAN relaxation of the bulk, in our DFT code (2 atoms): 8 s on one H100.", "r²SCAN relaxation of the faulted cell, in our DFT code (54 atoms): 126 s on 16 vCPUs (Intel Xeon).", "r²SCAN single points of the grains' perfect crystals, in our DFT code, 2 runs (2 atoms): 22 to 421 s each on 16 vCPUs (Intel Xeon).", "r²SCAN single point of the bicrystal, in our DFT code (54 atoms): 552 s on 32 vCPUs (Intel Xeon).", "PBEsol relaxation of the bulk, in our DFT code, 2 runs (1 to 2 atoms): 5 to 8 s each on 16 vCPUs (AMD EPYC, Intel Xeon).", "PBEsol single point of the bicrystal, in our DFT code (54 atoms): 531 s on 32 vCPUs (AMD EPYC 9755).", "PBEsol single points of the grains' perfect crystals, in our DFT code (2 atoms): 76 s on 16 vCPUs (Intel Xeon).", "RPBE relaxation of the bulk, in our DFT code, 2 runs (1 to 2 atoms): 6 to 9 s each on 16 vCPUs (AMD EPYC, Intel Xeon).", "RPBE single point of the bicrystal, in our DFT code (54 atoms): 498 s on 32 vCPUs (AMD EPYC 9755).", "RPBE single points of the grains' perfect crystals, in our DFT code (2 atoms): 128 s on 16 vCPUs (Intel Xeon).", "r²SCAN relaxation of the bulk, in our DFT code (1 atoms): 6 s on 16 vCPUs (AMD EPYC).", "r²SCAN single point of elemental Al, in our DFT code (1 atoms): 21 s on 16 vCPUs (Intel Xeon).", "PBEsol single point of elemental Al, in our DFT code (1 atoms): 6 s on 16 vCPUs (AMD EPYC).", "RPBE single point of elemental Al, in our DFT code (1 atoms): 6 s on 16 vCPUs (AMD EPYC).", "r²SCAN transmission in our DFT code (72 atoms): 5,073 s on 32 vCPUs (Intel Xeon).", "PBEsol transmission in our DFT code (72 atoms): 734 s on 32 vCPUs (AMD EPYC).", "LAK transmission in our DFT code (72 atoms): 5,699 s on 32 vCPUs (Intel Xeon).", "PBEsol+SOC transmission in our DFT code (72 atoms): 2,839 s on 32 vCPUs (AMD EPYC)."]}